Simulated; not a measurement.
{"material": "amorphous SiO₂/largely crystalline HfO₂ with an oxide layer of 50% Mg and 50% V, at 3.6×10¹⁴ cations/cm²", "family": "thinner and thicker dipole layers between amorphous silica and largely crystalline hafnia", "design": {"dopant": "V", "codopant": "Mg", "share": 50, "cations": 4}, "added_cations_1e14_per_cm2": {"Mg": 1.81, "V": 1.81}, "method": "Learned potentials made this structure. NEP89 quenched the two films, and PET-MAD relaxed them, and then, with every mass set to 25 u, melted the middle of the stack at 5000 K, held it at 3200 K for 4.5 ps, cooled it to 1400 K in 9 ps and then to 100 K, and relaxed it. r²SCAN at 500 eV (PAW, Γ point, dipole correction) then relaxed it for up to 12 steps, towards 0.12 eV/Å. Atoms tagged 0 stayed where the potentials put them, and those tagged 2 moved as one body. The undoped stacks' and crystalline oxides' values were calculated beforehand in the DFT code, with the same PAW files. A threshold shift is the vacuum step of a blank, which is the same stack with a layer of HfO₂, less this stack's. The blank's layer has as many cations as this one. What HSE06 adds to the blank is taken from a blank with eight. No cell was tested for whether bonds still join the silica to the hafnia.", "check_against_measurements": "At this dose the method failed its check. With La, Al and Y, mean shifts from the blank were 0.165 V off, where predicting no shift gives 0.166, though the three came out in the measured order. From the stack with no layer, which wasn't the check's zero, they were 0.05 V off. The measured values were interpolated or scaled from other doses, and the other elements and quantities are unchecked at this one. Measured with Mg alone, in other stacks: −0.2 V (Ritzenthaler et al., ICICDT 2015) and −0.5 V (Sato et al., VLSI Symposium 2008), both at unknown doses. No measured shift was compared for V.", "limits": "There is no silicon channel, gate metal or fixed charge, and the layer was put at the interface by hand. The potentials have no explicit long-range electrostatics. PET-MAD's energies favour large dipoles more than r²SCAN's do, so it probably exaggerates differences between layers. The slab's free faces can set its gap. The melt's height is fixed by an assumed volume for each oxide, which the added thickness mostly repeats.", "note": "This is one small glass. Its step scatters from glass to glass by 0.6 to 1.2 V, depending on the layer, so only the mean of many is a prediction. A state's shares are as the DFT code divides it among the atoms, and another division would give other shares.", "zero_of_the_shifts": "The blank only adds HfO₂ to HfO₂, which should shift nothing, yet its vacuum step lies 0.21 ± 0.05 V from that of the stack with no layer, for an unknown cause. So the zero of these shifts is unsure by about that much, and those from the blank were mostly more negative than the measured ones. This layer's mean shift is negative from the blank and positive from the stack with no layer, so the calculation doesn't show which way it moves a threshold.", "threshold_shift_of_all_cells_V": {"mean": -0.188, "standard_error": 0.069, "cells": 125, "mean_from_the_stack_with_no_layer": 0.022}, "r2SCAN": {"vacuum_step_hafnia_less_silica_eV": -0.764, "slab_gap_eV": 2.599, "highest_filled_state_shares": {"Si": 0.0, "O": 0.95, "Hf": 0.05, "Mg": 0.0, "V": 0.0}, "lowest_empty_state_shares": {"Si": 0.01, "O": 0.26, "Hf": 0.03, "Mg": 0.0, "V": 0.7}, "threshold_shift_V": -1.4, "largest_force_left_eV_per_angstrom": 0.07, "dopants": {"Mg": {"effective_coordination_number": 4.09, "oxygen_bond_angstrom": 2.039, "share_of_its_oxygens_on_Si": 0.4, "share_of_its_oxygens_on_Hf": 0.4}, "V": {"effective_coordination_number": 3.85, "oxygen_bond_angstrom": 1.7, "share_of_its_oxygens_on_Si": 0.25, "share_of_its_oxygens_on_Hf": 0.5}}, "Si_O_Si_bridges": 44, "oxygens_on_one_Si": 8, "O_O_bonds": 0}, "structure_from_the_learned_potentials": {"cell_angstrom": [10.5, 10.5, 28.0], "elements": "Si Si O O Si O Si O O O O O Si O O O Si O O O O Si O O Si O O O O O Si O O O O O O Si O O Si O O O Si O O O O O O Si O Si O O O Si O Si Si O Si Si Si Si Si O Si O Si O O O O Hf O Hf O O Hf O O Hf Hf Hf O Hf Hf O Hf O O O O O O O O Hf Hf O O O Hf Hf O Hf O O O O O Hf O O Hf Hf O O O Hf O O O O O Hf O O O Hf Hf O O O O Hf Hf Hf O O O O O O O Mg O Mg O O V V O", "tags": "11101100101010010100111100111001100011101110011100100000011110100000011022212222111112112111122221212221221222112112221111211121112221221121212111111111111", "positions_angstrom": [[8.113, 4.005, 12.788], [0.244, 3.113, 11.92], [9.763, 7.644, 10.045], [8.092, 8.083, 7.839], [0.089, 2.406, 9.084], [9.25, 8.816, 16.675], [3.524, 4.917, 7.865], [3.116, 3.634, 6.92], [1.529, 9.254, 9.604], [4.098, 6.416, 5.373], [4.278, 3.176, 11.349], [0.769, 2.7, 5.944], [0.653, 8.327, 10.59], [2.774, 8.664, 6.343], [2.64, 6.227, 7.506], [7.563, 1.826, 9.874], [5.498, 5.743, 6.005], [0.03, 3.409, 10.348], [1.29, 6.825, 5.417], [4.812, 10.078, 5.937], [3.793, 8.506, 10.603], [4.329, 4.669, 10.667], [9.725, 3.874, 12.904], [3.233, 0.654, 10.686], [6.309, 0.128, 6.131], [5.06, 5.32, 7.512], [6.788, 10.173, 17.694], [3.836, 5.905, 11.58], [3.324, 4.574, 9.407], [6.863, 2.955, 7.574], [2.055, 2.389, 6.9], [5.077, 1.921, 9.211], [1.608, 7.327, 11.4], [10.346, 6.828, 7.758], [1.585, 2.335, 8.458], [8.13, 5.674, 8.852], [10.427, 9.426, 11.574], [7.218, 1.355, 11.396], [5.682, 0.912, 11.537], [6.619, 6.899, 5.949], [9.896, 0.408, 11.19], [10.132, 0.922, 9.664], [7.184, 7.332, 10.728], [3.594, 10.123, 8.372], [2.75, 7.057, 6.112], [7.925, 4.987, 11.536], [5.816, 5.002, 10.134], [7.667, 0.114, 15.192], [6.418, 1.572, 5.372], [9.166, 7.465, 5.517], [8.278, 0.089, 11.54], [3.431, 10.082, 6.766], [10.021, 4.987, 6.007], [7.791, 7.989, 6.232], [2.642, 0.963, 6.402], [6.151, 4.342, 5.398], [6.517, 0.387, 7.716], [3.243, 7.408, 11.713], [7.464, 4.404, 14.186], [3.075, 9.751, 9.836], [4.488, 1.695, 10.707], [9.66, 3.036, 7.927], [7.221, 5.794, 10.307], [9.029, 7.041, 8.679], [10.364, 6.546, 6.147], [6.956, 3.012, 5.941], [6.589, 1.735, 8.602], [8.534, 3.008, 5.545], [9.867, 3.431, 6.352], [10.495, 1.514, 12.165], [6.429, 9.97, 16.079], [7.341, 9.453, 5.679], [5.977, 7.415, 22.622], [8.369, 9.164, 20.615], [3.169, 0.414, 22.569], [5.186, 1.552, 17.634], [5.648, 2.165, 20.811], [9.786, 0.411, 21.1], [5.976, 0.415, 22.622], [3.12, 9.166, 20.612], [0.523, 7.642, 17.174], [9.487, 4.022, 19.021], [0.554, 1.898, 17.799], [2.243, 2.619, 18.654], [8.563, 5.847, 18.45], [7.12, 9.164, 22.199], [9.674, 7.558, 18.973], [9.003, 2.218, 18.324], [4.535, 7.415, 21.095], [3.558, 7.93, 13.181], [3.094, 8.956, 18.502], [9.051, 3.138, 16.47], [7.206, 7.443, 18.529], [5.648, 5.664, 20.81], [3.119, 2.166, 20.613], [0.727, 0.411, 22.625], [3.119, 5.668, 20.613], [6.41, 8.39, 15.8], [8.417, 3.916, 22.574], [7.207, 3.77, 16.058], [1.872, 5.662, 22.2], [5.976, 3.916, 22.624], [0.397, 9.163, 20.812], [1.918, 4.243, 17.573], [7.122, 5.664, 22.2], [1.872, 2.162, 22.2], [7.567, 2.505, 12.426], [7.121, 2.164, 22.2], [0.727, 3.913, 22.628], [3.168, 3.914, 22.568], [7.058, 2.36, 17.85], [4.566, 7.581, 18.978], [8.369, 2.166, 20.616], [5.574, 7.226, 17.269], [10.329, 0.065, 14.899], [3.169, 7.415, 22.571], [9.784, 7.412, 21.1], [4.536, 3.916, 21.096], [1.502, 9.712, 17.366], [3.043, 1.793, 17.017], [4.244, 3.376, 18.577], [3.743, 4.208, 16.605], [0.397, 5.662, 20.813], [8.822, 8.55, 13.703], [3.405, 3.893, 14.623], [5.186, 0.446, 15.939], [0.396, 2.163, 20.815], [3.018, 8.588, 14.967], [1.069, 5.151, 14.759], [4.224, 0.335, 18.964], [0.728, 7.412, 22.625], [1.873, 9.161, 22.199], [9.785, 3.912, 21.101], [5.35, 3.091, 16.141], [8.418, 7.415, 22.575], [8.418, 0.413, 22.573], [4.017, 8.582, 16.72], [8.308, 9.143, 18.549], [4.536, 0.416, 21.097], [1.425, 0.808, 16.081], [5.647, 9.165, 20.809], [9.352, 0.333, 18.991], [8.369, 5.666, 20.615], [1.904, 7.387, 18.473], [7.022, 5.376, 17.177], [1.345, 7.753, 15.389], [1.71, 3.55, 12.375], [8.331, 8.428, 11.781], [4.427, 5.952, 16.336], [0.234, 4.196, 16.404], [1.05, 2.614, 15.109], [2.563, 10.432, 14.751], [9.043, 9.531, 15.033], [1.801, 3.83, 14.146], [9.934, 5.917, 17.007]]}, "structure_after_r2SCAN": {"cell_angstrom": [10.5, 10.5, 28.0], "elements": "Si Si O O Si O Si O O O O O Si O O O Si O O O O Si O O Si O O O O O Si O O O O O O Si O O Si O O O Si O O O O O O Si O Si O O O Si O Si Si O Si Si Si Si Si O Si O Si O O O O Hf O Hf O O Hf O O Hf Hf Hf O Hf Hf O Hf O O O O O O O O Hf Hf O O O Hf Hf O Hf O O O O O Hf O O Hf Hf O O O Hf O O O O O Hf O O O Hf Hf O O O O Hf Hf Hf O O O O O O O Mg O Mg O O V V O", "tags": "11101100101010010100111100111001100011101110011100100000011110100000011022212222111112112111122221212221221222112112221111211121112221221121212111111111111", "positions_angstrom": [[8.18, 4.003, 12.787], [0.317, 3.129, 11.923], [9.795, 7.647, 10.026], [8.092, 8.083, 7.839], [0.094, 2.418, 9.091], [9.318, 9.05, 16.708], [3.524, 4.917, 7.865], [3.116, 3.634, 6.92], [1.559, 9.241, 9.596], [4.098, 6.416, 5.373], [4.312, 3.168, 11.351], [0.769, 2.7, 5.944], [0.68, 8.317, 10.582], [2.774, 8.664, 6.343], [2.64, 6.227, 7.506], [7.578, 1.82, 9.863], [5.498, 5.743, 6.005], [0.058, 3.421, 10.354], [1.29, 6.825, 5.417], [4.812, 10.078, 5.937], [3.819, 8.473, 10.587], [4.349, 4.666, 10.678], [9.792, 3.871, 12.911], [3.28, 0.621, 10.706], [6.309, 0.128, 6.131], [5.06, 5.32, 7.512], [6.798, 10.345, 17.668], [3.846, 5.893, 11.602], [3.346, 4.579, 9.41], [6.863, 2.955, 7.574], [2.055, 2.389, 6.9], [5.085, 1.915, 9.22], [1.628, 7.317, 11.401], [10.346, 6.828, 7.758], [1.585, 2.335, 8.458], [8.13, 5.674, 8.852], [10.476, 9.428, 11.566], [7.27, 1.367, 11.398], [5.736, 0.912, 11.54], [6.619, 6.899, 5.949], [9.959, 0.421, 11.203], [10.157, 0.931, 9.669], [7.259, 7.313, 10.778], [3.594, 10.123, 8.372], [2.75, 7.057, 6.112], [7.99, 4.934, 11.499], [5.833, 5.023, 10.156], [7.762, 0.263, 15.179], [6.418, 1.572, 5.372], [9.166, 7.465, 5.517], [8.344, 0.114, 11.555], [3.431, 10.082, 6.766], [10.021, 4.987, 6.007], [7.791, 7.989, 6.232], [2.642, 0.963, 6.402], [6.151, 4.342, 5.398], [6.517, 0.387, 7.716], [3.261, 7.401, 11.721], [7.546, 4.465, 14.171], [3.103, 9.732, 9.84], [4.523, 1.68, 10.727], [9.66, 3.036, 7.927], [7.257, 5.783, 10.326], [9.029, 7.041, 8.679], [10.364, 6.546, 6.147], [6.956, 3.012, 5.941], [6.589, 1.735, 8.602], [8.534, 3.008, 5.545], [9.867, 3.431, 6.352], [10.612, 1.52, 12.154], [6.494, 10.129, 16.038], [7.341, 9.453, 5.679], [6.026, 7.684, 22.656], [8.419, 9.433, 20.649], [3.219, 0.684, 22.604], [5.315, 1.727, 17.573], [5.698, 2.434, 20.846], [9.836, 0.68, 21.135], [6.026, 0.685, 22.657], [3.169, 9.435, 20.647], [0.616, 7.915, 17.242], [9.556, 4.272, 19.05], [0.687, 2.066, 17.814], [2.414, 2.737, 18.629], [8.671, 6.09, 18.478], [7.17, 9.433, 22.234], [9.739, 7.84, 19.002], [9.16, 2.462, 18.324], [4.584, 7.684, 21.13], [3.57, 7.955, 13.179], [3.184, 9.2, 18.532], [9.213, 3.386, 16.481], [7.288, 7.669, 18.542], [5.698, 5.933, 20.844], [3.168, 2.435, 20.648], [0.777, 0.681, 22.66], [3.168, 5.937, 20.648], [6.472, 8.548, 15.769], [8.467, 4.185, 22.609], [7.338, 3.954, 16.091], [1.922, 5.931, 22.235], [6.026, 4.185, 22.658], [0.447, 9.433, 20.847], [2.05, 4.389, 17.569], [7.171, 5.933, 22.235], [1.922, 2.432, 22.235], [7.634, 2.501, 12.44], [7.171, 2.433, 22.235], [0.776, 4.182, 22.663], [3.217, 4.184, 22.603], [7.213, 2.512, 17.783], [4.654, 7.844, 19.013], [8.418, 2.435, 20.65], [5.654, 7.444, 17.306], [10.429, 0.225, 14.892], [3.218, 7.684, 22.606], [9.834, 7.682, 21.135], [4.585, 4.185, 21.131], [1.592, 9.956, 17.396], [3.177, 1.989, 16.914], [4.37, 3.535, 18.528], [3.851, 4.377, 16.578], [0.446, 5.932, 20.848], [8.909, 8.661, 13.749], [3.488, 4.133, 14.584], [5.276, 0.63, 15.859], [0.446, 2.432, 20.85], [3.142, 8.704, 14.973], [1.103, 5.329, 14.685], [4.214, 0.648, 18.959], [0.778, 7.682, 22.66], [1.923, 9.431, 22.234], [9.834, 4.182, 21.136], [5.474, 3.28, 16.131], [8.468, 7.684, 22.609], [8.468, 0.682, 22.607], [4.109, 8.789, 16.75], [8.358, 9.39, 18.587], [4.586, 0.685, 21.132], [1.566, 0.985, 16.043], [5.697, 9.435, 20.844], [9.395, 0.573, 19.014], [8.418, 5.936, 20.65], [1.974, 7.658, 18.558], [7.173, 5.578, 17.182], [1.477, 7.915, 15.466], [1.772, 3.631, 12.357], [8.379, 8.444, 11.849], [4.529, 6.138, 16.39], [0.375, 4.466, 16.42], [1.172, 2.799, 15.096], [2.657, 10.533, 14.727], [9.14, 9.694, 15.043], [1.883, 4.013, 14.11], [10.078, 6.166, 17.068]]}, "run_times": ["melt and quench of 2 cells with the learned potential PET-MAD, 64 runs (155 atoms): 1,816 to 5,618 s each on 4 vCPUs (AMD EPYC, Intel Xeon).", "r²SCAN relaxation, 128 runs (155 atoms): 90 to 798 s each on 16 vCPUs (AMD EPYC, Intel Xeon).", "HSE06 single point, 4 runs (155 atoms): 434 to 780 s each on 16 vCPUs (AMD EPYC)."]}